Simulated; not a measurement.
{"formula": "MgTe2", "space_group": "Pa-3", "property": "infrared spectrum", "method": {"name": "r²SCAN+rVV10, from the harmonic vibrations at Γ and the Born charges, with the response to a field in r²SCAN", "program": "dft", "known_error": "In our tests of r²SCAN on 200 measured infrared and Raman lines of 41 crystals, half of the frequencies were within 1.6% and nine in ten within 7%, soft ones worst, but no intensity was compared with a measurement."}, "notes": ["By symmetry, the optical modes are Ag + Eg + 3Tg, seen in Raman spectra alone; 5Tu, seen in infrared spectra alone; and 2Au + 2Eu, seen in neither.", "The lines are at their harmonic, transverse frequencies. Stability away from Γ wasn't calculated. Intensities are areas, averaged over directions and for a mole of the formula as it's written. A relative one has the largest as 100, and is null where symmetry forbids the line. Only the main shares of the kinetic energy are given. A line with no motion named may still stretch bonds.", "The values leave out spin–orbit coupling.", "The remaining notes are on the crystal's structure and ground state.", "The gap in r²SCAN+rVV10 is typically 20 to 30% too narrow, by our tests."], "structure": {"cell": {"a": 7.044}, "sites": [["Mg", "4a", 0, 0, 0], ["Te", "8c", 0.3868, 0.3868, 0.3868]], "relaxed_in": "r²SCAN+rVV10", "starting_structure": "a measured one from the Crystallography Open Database"}, "values": {"infrared_active_lines": 5, "strongest_line_cm-1": 210, "its_intensity_km_per_mol": 483, "total_intensity_km_per_mol": 857, "highest_polar_longitudinal_frequency_cm-1": 255, "lines": [{"frequency_cm-1": 61, "symmetry": "Eu", "relative_intensity": null, "raman_active": false, "kinetic_energy": "Te 89%"}, {"frequency_cm-1": 63, "symmetry": "Tu", "relative_intensity": 0, "raman_active": false, "kinetic_energy": "Te 89%"}, {"frequency_cm-1": 67, "symmetry": "Au", "relative_intensity": null, "raman_active": false, "kinetic_energy": "Te 98%"}, {"frequency_cm-1": 81, "symmetry": "Tu", "relative_intensity": 0, "raman_active": false, "kinetic_energy": "Te 91%"}, {"frequency_cm-1": 94, "symmetry": "Tg", "relative_intensity": null, "raman_active": true, "kinetic_energy": "Te 100%"}, {"frequency_cm-1": 108, "symmetry": "Tg", "relative_intensity": null, "raman_active": true, "kinetic_energy": "Te 100%"}, {"frequency_cm-1": 108, "symmetry": "Eg", "relative_intensity": null, "raman_active": true, "kinetic_energy": "Te 100%"}, {"frequency_cm-1": 184, "symmetry": "Ag", "relative_intensity": null, "raman_active": true, "kinetic_energy": "Te 100%", "motion": "stretches Te–Te"}, {"frequency_cm-1": 186, "symmetry": "Tg", "relative_intensity": null, "raman_active": true, "kinetic_energy": "Te 100%", "motion": "stretches Te–Te"}, {"frequency_cm-1": 187, "symmetry": "Tu", "relative_intensity": 16, "raman_active": false, "kinetic_energy": "Mg 86%", "motion": "stretches Mg–Te"}, {"frequency_cm-1": 198, "symmetry": "Au", "relative_intensity": null, "raman_active": false, "kinetic_energy": "Mg 98%", "motion": "stretches Mg–Te"}, {"frequency_cm-1": 207, "symmetry": "Eu", "relative_intensity": null, "raman_active": false, "kinetic_energy": "Mg 89%", "motion": "stretches Mg–Te"}, {"frequency_cm-1": 210, "symmetry": "Tu", "relative_intensity": 100, "raman_active": false, "kinetic_energy": "Mg 90%", "motion": "stretches Mg–Te"}, {"frequency_cm-1": 223, "symmetry": "Tu", "relative_intensity": 61, "raman_active": false, "kinetic_energy": "Mg 96%", "motion": "stretches Mg–Te"}]}, "ground_state": {"method": "r²SCAN+rVV10", "program": "dft", "energy_above_hull_meV_per_atom": 0, "magnetic_order": "none"}, "notes_on_the_results": {"notes": ["The Born charges, as means over directions and each element's atoms, are 2.50 for Mg and −1.25 for Te. A flat surface's strongest phonon polariton, at which the permittivity is −1, lies at 251 cm⁻¹."]}, "run_times": {"this_property": ["r²SCAN+rVV10 finite-difference Γ-point phonons with their ground state (12 atoms, 5×5×5 k-mesh): 48 s on 16 vCPUs (AMD EPYC).", "r²SCAN DFPT permittivity and Born charges with their ground state (12 atoms, 5×5×5 k-mesh, 5×5×5 k-mesh for the density and further k-points of its own for the field's response): 15 s on 16 vCPUs (AMD EPYC).", "Together these used 17 vCPU-minutes."]}}